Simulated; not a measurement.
{"formula": "Ba3ZnSb2O9", "space_group": "P6_3/mmc", "property": "large polarons", "method": {"name": "r²SCAN, by Fröhlich's model and Feynman's solution of it, from the band masses, the Born charges and the vibrations at Γ", "program": "dft", "known_error": "In our tests on six simple semiconductors and halides, the electrons' coupling lay within 20% of the value that follows from measurements in five (listed by Devreese, arXiv:cond-mat/0004497) and was half of it in CuCl (whose measured phonon we took from memory), and holes, edges of d or f bands and compounds of Pb, Bi or Po weren't tested."}, "notes": ["Spin–orbit coupling is left out. Where an edge is made of the levels of Sb, other than s levels, it can change that carrier's mass severalfold, and the other values change with the mass.", "Masses are in electron masses, at the polar phonons' energy from each band edge, and α is the Fröhlich coupling. The model leaves out short-range forces, which can trap a carrier whatever its α.", "Here k is in the reciprocal vectors of the cell that is given.", "The remaining notes are on the crystal's structure and ground state.", "The gap in r²SCAN is typically 20 to 30% too narrow, by our tests."], "structure": {"cell": {"a": 5.865, "c": 14.493}, "sites": [["Ba", "2b", 0, 0, 0.25], ["Ba", "4f", "1/3", "2/3", 0.088], ["Zn", "2a", 0, 0, 0], ["Sb", "4f", "1/3", "2/3", 0.6516], ["O", "6h", 0.5185, 0.037, 0.25], ["O", "12k", 0.1693, 0.3386, 0.5841]], "relaxed_in": "r²SCAN", "starting_structure": "a measured one from the Crystallography Open Database"}, "values": {"electron_frohlich_coupling": 2.0, "electron_polaron_binding_meV": 100, "electron_polaron_mass_m_e": 0.49, "hole_frohlich_coupling": 4.71, "hole_polaron_binding_meV": 247, "hole_polaron_mass_m_e": null, "mean_longitudinal_polar_phonon_meV": 49}, "ground_state": {"method": "r²SCAN", "program": "dft", "energy_above_hull_meV_per_atom": 0, "magnetic_order": "none"}, "notes_on_the_results": {"notes": ["ε∞ is 3.96 and ε₀ is 19.8, and 1/ε∞ − 1/ε₀, as a mean over directions, is 0.202. The longitudinal polar modes that screen most lie between 26 and 89 meV. One mean stands for them only roughly.", "Electrons, at Γ: the conductivity mass is 0.33, and α uses ⟨√m⟩² = 0.33. Summed over the polar modes, α is 2.00, and with a mean phonon of 49 meV the length √(ħ/2mω) is 15.4 Å. The polaron is bound by 100 meV, and its mass is 0.49.", "Holes, at Γ: the conductivity mass is 2.6, and α uses ⟨√m⟩² = 1.8. Summed over the polar modes, α is 4.71, and with a mean phonon of 49 meV the length √(ħ/2mω) is 6.5 Å. The polaron is bound by 247 meV, and its mass is 9.2. The band is no ellipsoid, and by a rough estimate its warping could change the polaron's mass by a tenth to a fifth. Another valley at a point near k = (0.4, 0, 0), 0.05 eV further from the gap, is left out. By another interpolation of the bands, summed over the whole zone with any other valleys, the conductivity mass is about 2.1 instead, so the polaron's mass counts as no value.", "Each band within 0.12 eV of an edge is calculated out to 0.4 Å⁻¹ from it, and interpolated smoothly between the calculated directions. The conductivity mass is from the carriers' mean squared speed in those bands, by Boltzmann's weights. Their kT is set to two fifths of the phonons' energy, so that a parabolic band's current would be carried at that energy.", "For the coupling and the range of masses, a band is taken as a parabola in each direction, which understates α and the polaron's mass where it flattens further out. Where it doesn't reach the phonons' energy, the parabola is fitted where it comes nearest to that, and is rough. In the coupling, a split-off band counts by its Boltzmann factor at 300 K, or is left out if it's over 0.04 eV away and flat in some direction. A polaron's mass is the conductivity mass times the factor that Feynman's whole solution gives for the ellipsoid that best fits its band."]}, "run_times": {"this_property": ["r²SCAN DFPT Γ-point phonons, permittivity and Born charges with their ground state (30 atoms, 32 k-points, 32-point k-mesh for the density and further k-points of its own for the field's response): 83 s on 16 vCPUs (AMD EPYC).", "r²SCAN single point with band energies (30 atoms, 32 k-points, bands at 42 k-points): 13 s on 16 vCPUs (AMD EPYC).", "r²SCAN single point with band energies, 3 runs (30 atoms, 32 k-points, bands at 10 k-points): 17 to 21 s each on 4 vCPUs (AMD EPYC), summing to 57 s.", "Together these used 29 vCPU-minutes."]}}